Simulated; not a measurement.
{"material": "amorphous Hf₅₃La₃₈Zr₉ oxynitride with 36% N", "nominal_atomic_percent": {"Hf": 20.92, "La": 15.0, "N": 21.79, "O": 38.74, "Zr": 3.55}, "how_its_cells_were_made": "The learned potential PET-MAD-S 1.6 cooled 6 melts of about 99 atoms (starting temperature 4400 to 4500 K) at 97 to 99 K/ps, with its pressure corrected to DFT's, to 45% of their starting temperature, and then to 300 K in a few ps. VASP, in r²SCAN+rVV10 without spin, then relaxed each glass's atoms and volume at 0 K. Springs kept the hot anions from pairing. So fast a quench leaves more disorder than a real glass has, and the composition may really crystallise or unmix.", "cell": "Number 3 of 6. One cell's values scatter about the glass's.", "atoms_in_the_cell": {"Hf": 21, "La": 15, "N": 21, "O": 39, "Zr": 3}, "structure": {"method": "A learned potential's quench, last relaxed in r²SCAN+rVV10 by our DFT code.", "cubic_cell_side_angstrom": 11.413, "positions_angstrom": {"Hf": [[1.47, 11.17, 1.69], [9.04, 2.2, 11.29], [0.68, 6.83, 2.7], [4.31, 6.93, 8.52], [7.43, 7.74, 10.51], [10.27, 6.94, 8.45], [4.07, 3.71, 8.83], [3.89, 0.84, 3.99], [5.38, 1.18, 6.83], [4.21, 4.44, 2.87], [11.15, 2.59, 6.07], [4.4, 1.65, 0.87], [1.21, 8.5, 11.17], [3.2, 3.31, 5.81], [6.91, 10.45, 3.96], [1.69, 8.45, 8.06], [0.92, 4.6, 8.14], [6.45, 1.44, 9.73], [9.7, 5.43, 1.56], [1.37, 3.29, 3.16], [9.91, 9.01, 1.61]], "La": [[6.41, 4.6, 0.1], [10.86, 9.12, 5.06], [3.38, 9.19, 5.08], [7.53, 8.26, 6.89], [0.91, 2.68, 11.32], [3.03, 5.74, 11.37], [1.8, 0.43, 7.3], [4.22, 8.78, 1.84], [4.24, 10.09, 9.98], [9.79, 5.58, 4.93], [6.9, 6.72, 3.32], [7.09, 2.91, 3.64], [8.01, 4.13, 8.03], [10.04, 10.62, 9.75], [9.9, 0.74, 3.13]], "N": [[1.37, 7.56, 4.46], [5.6, 8.87, 3.82], [0.86, 6.59, 7.65], [2.87, 7.71, 9.78], [4.9, 5.4, 9.79], [3.15, 4.83, 7.32], [1.58, 2.19, 5.07], [8.25, 6.81, 8.85], [8.71, 9.14, 11.15], [10.08, 7.47, 3.02], [8.44, 4.82, 2.93], [8.09, 0.44, 10.52], [4.9, 2.36, 5.17], [2.79, 4.74, 4.33], [5.52, 0.25, 0.01], [11.41, 4.91, 2.89], [2.84, 10.67, 3.1], [0.53, 1.66, 2.15], [3.3, 7.69, 6.87], [7.67, 3.18, 10.14], [8.32, 10.23, 2.33]], "O": [[0.03, 10.03, 0.38], [10.69, 1.35, 10.51], [8.03, 0.94, 4.52], [3.37, 2.32, 2.76], [4.74, 2.69, 10.6], [0.48, 4.56, 6.05], [11.2, 10.21, 2.84], [1.25, 9.7, 6.48], [5.79, 3.02, 8.04], [5.6, 0.43, 3.03], [10.17, 3.9, 0.34], [7.63, 6.45, 5.49], [5.74, 4.88, 3.97], [2.63, 9.82, 0.42], [8.99, 10.11, 7.74], [10.39, 4.91, 8.64], [5.54, 3.2, 1.76], [3.73, 11.37, 5.91], [9.29, 3.43, 5.93], [0.43, 2.52, 7.88], [2.18, 7.46, 1.36], [3.42, 2.09, 7.58], [2.01, 10.32, 9.03], [11.18, 7.28, 0.66], [10.49, 0.64, 5.88], [5.78, 8.24, 8.87], [9.89, 7.52, 6.6], [5.14, 0.27, 8.63], [2.1, 4.12, 9.78], [8.41, 1.85, 1.72], [4.73, 6.03, 1.67], [2.4, 4.16, 1.47], [2.56, 1.03, 0.36], [8.52, 9.76, 5.13], [5.95, 8.89, 0.18], [11.39, 8.42, 9.42], [7.5, 1.36, 7.69], [6.42, 10.97, 6.01], [7.95, 6.41, 0.54]], "Zr": [[2.07, 6.17, 5.84], [7.28, 10.6, 0.54], [8.48, 0.14, 6.42]]}}, "density": {"method": "The volume that VASP's r²SCAN+rVV10 gave after the learned potential's quench.", "known_error": "It was 4% from the measured density (root mean square) in 45 oxide glasses and dense films.", "g_per_cm3": 7.84}, "thermal_conductivity": {"method": "Calculated by the harmonic theory of Allen and Feldman, in r²SCAN+rVV10 without spin, by our plane-wave PAW DFT code. That relaxed the cell's atoms again at its volume, to 0.003 eV/Å, and found its force constants by perturbation theory, at 500 eV and Γ. They were interpolated to 4×4×4 wavevectors, with the long-ranged forces of the Born charges. A mode's diffusivity sums its couplings to the others by the heat flux, and we gave that sum's delta function a Gaussian's standard deviation of 0.99 meV, which is four spacings of the lower half of the modes. The modes have Bose–Einstein statistics, and the structure is frozen at every temperature. Anharmonicity, the long free paths of sound waves, any electrons' heat and a film's interfaces are left out.", "known_error": "It usually reads low, and it failed its check on films. For about 55 bulk oxide glasses at room temperature, it gave a median 0.8 of the measured value, and 0.65 to 1.1 for eight in ten. About a quarter of those were measured as diffusivities, which we multiplied by our own heat capacities. For 19 oxide and nitride films the median was 0.8 too, but that range was 0.5 to 1.6, and it predicted the changes between one laboratory's films no better than assuming none. In–Zn and In–Ga–Zn oxides read 0.45 to 0.75, and no oxide of Hf or Zr could be checked. Other temperatures are nearly unchecked, and the cold values can be much lower still, as Si₃N₄'s was at 100 K.", "at_300_k_w_per_m_k": 0.711, "along_x_y_and_z_at_300_k_w_per_m_k": [0.721, 0.7, 0.712], "by_temperature_w_per_m_k": {"100 K": 0.383, "150 K": 0.509, "200 K": 0.601, "250 K": 0.666, "300 K": 0.711, "400 K": 0.766, "500 K": 0.796, "600 K": 0.814}}, "dielectric_response": {"method": "Perturbation theory in r²SCAN+rVV10 by our DFT code, on a shifted 2×2×2 mesh, with the ions' part from the harmonic modes at Γ. One soft mode can dominate that part in a cell.", "known_error": "These weren't themselves checked against measurements. In 356 oxide cells both constants were a median 2% above those of a method in VASP, whose static constant erred by about 25% against measured oxides. That one was 1.6 to 1.8 times too high for five of nine films with much La or Zr, and only 0.4 to 0.6 of the four highest measured constants, those of Nb₂O₅, SrTa₂O₆, LaLuO₃ and a bismuth borate.", "electronic_dielectric_constant": 5.23, "static_dielectric_constant": 21.7, "mean_born_charges_e": {"Hf": 4.54, "La": 4.23, "N": -3.3, "O": -2.66, "Zr": 4.69}}, "run_times": ["r²SCAN+rVV10 relaxation, perturbation theory with a field and Allen–Feldman sums in our DFT code (99 atoms): 907 s on 16 vCPUs (AMD EPYC)."]}